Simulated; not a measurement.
{"material": "amorphous SiO₂/largely crystalline HfO₂ with an oxide layer of Ge, at 3.6×10¹⁴ cations/cm²", "family": "thinner and thicker dipole layers between amorphous silica and largely crystalline hafnia", "design": {"dopant": "Ge", "codopant": null, "share": 50, "cations": 4}, "added_cations_1e14_per_cm2": {"Ge": 3.63}, "method": "Learned potentials made this structure. NEP89 quenched the two films, and PET-MAD relaxed them, and then, with every mass set to 25 u, melted the middle of the stack at 5000 K, held it at 3200 K for 4.5 ps, cooled it to 1400 K in 9 ps and then to 100 K, and relaxed it. r²SCAN at 500 eV (PAW, Γ point, dipole correction) then relaxed it for up to 12 steps, towards 0.12 eV/Å. Atoms tagged 0 stayed where the potentials put them, and those tagged 2 moved as one body. The undoped stacks' and crystalline oxides' values were calculated beforehand in the DFT code, with the same PAW files. A threshold shift is the vacuum step of a blank, which is the same stack with a layer of HfO₂, less this stack's. The blank's layer has as many cations as this one. What HSE06 adds to the blank is taken from a blank with eight. No cell was tested for whether bonds still join the silica to the hafnia.", "check_against_measurements": "At this dose the method failed its check. With La, Al and Y, mean shifts from the blank were 0.165 V off, where predicting no shift gives 0.166, though the three came out in the measured order. From the stack with no layer, which wasn't the check's zero, they were 0.05 V off. The measured values were interpolated or scaled from other doses, and the other elements and quantities are unchecked at this one. No measured shift was compared for Ge.", "limits": "There is no silicon channel, gate metal or fixed charge, and the layer was put at the interface by hand. The potentials have no explicit long-range electrostatics. PET-MAD's energies favour large dipoles more than r²SCAN's do, so it probably exaggerates differences between layers. The slab's free faces can set its gap. The melt's height is fixed by an assumed volume for each oxide, which the added thickness mostly repeats.", "note": "This is one small glass. Its step scatters from glass to glass by 0.6 to 1.2 V, depending on the layer, so only the mean of many is a prediction. A state's shares are as the DFT code divides it among the atoms, and another division would give other shares.", "zero_of_the_shifts": "The blank only adds HfO₂ to HfO₂, which should shift nothing, yet its vacuum step lies 0.21 ± 0.05 V from that of the stack with no layer, for an unknown cause. So the zero of these shifts is unsure by about that much, and those from the blank were mostly more negative than the measured ones.", "threshold_shift_of_all_cells_V": {"mean": 0.013, "standard_error": 0.075, "cells": 125, "mean_from_the_stack_with_no_layer": 0.232}, "r2SCAN": {"vacuum_step_hafnia_less_silica_eV": -1.328, "slab_gap_eV": 4.247, "highest_filled_state_shares": {"O": 0.94, "Si": 0.0, "Hf": 0.06, "Ge": 0.0}, "lowest_empty_state_shares": {"O": 0.55, "Si": 0.04, "Hf": 0.14, "Ge": 0.27}, "threshold_shift_V": -0.268, "largest_force_left_eV_per_angstrom": 1.144, "dopants": {"Ge": {"effective_coordination_number": 4.06, "oxygen_bond_angstrom": 1.775, "share_of_its_oxygens_on_Si": 0.53, "share_of_its_oxygens_on_Hf": 0.47}}, "Si_O_Si_bridges": 42, "oxygens_on_one_Si": 12, "O_O_bonds": 0}, "structure_from_the_learned_potentials": {"cell_angstrom": [10.5, 10.5, 28.0], "elements": "O O Si O O O O O O Si Si O Si Si Si O O O Si O O O Si O O O Si Si O O Si O O O Si O Si O O Si O O O O O Si O Si O Si Si O O Si Si Si O O O O O Si O O O O Si Si O O O O Hf O O Hf Hf O O Hf O O O Hf O O O O O O O O O Hf O O O Hf Hf O O Hf O Hf O O Hf O Hf O Hf O O O Hf O Hf Hf O O O O O Hf Hf O Hf Hf Hf Hf O O O O O O Hf O O O O Hf O O Ge Ge O Ge Ge O O O O O O O", "tags": "011110111000001011111011111000010110111000100010011000110110111011010101211221211111222112112222112221111222212121111222221121121111112211222222111111111111", "positions_angstrom": [[4.499, 5.243, 8.152], [1.196, 8.746, 11.033], [2.422, 4.904, 11.649], [5.695, 8.996, 11.786], [6.935, 6.942, 12.54], [5.368, 9.921, 7.982], [8.855, 0.833, 14.305], [9.746, 7.522, 12.376], [5.386, 3.244, 15.122], [0.792, 3.009, 8.803], [7.914, 2.068, 6.528], [8.447, 5.785, 8.662], [2.76, 0.124, 5.788], [0.438, 2.083, 6.018], [8.64, 6.6, 9.971], [2.792, 8.955, 5.374], [9.897, 8.571, 15.001], [8.627, 5.574, 11.293], [8.486, 6.493, 12.662], [7.523, 7.762, 10.158], [10.096, 7.259, 9.804], [0.823, 3.657, 5.633], [3.113, 7.198, 13.368], [5.927, 1.255, 9.965], [3.221, 8.649, 12.419], [7.876, 2.445, 11.072], [1.672, 1.933, 11.277], [3.788, 9.513, 8.175], [1.086, 4.467, 8.084], [6.609, 2.054, 5.523], [2.963, 7.455, 6.205], [3.351, 4.766, 10.351], [4.731, 3.863, 5.898], [5.375, 2.576, 12.257], [4.795, 5.15, 9.756], [4.02, 1.155, 5.369], [0.943, 8.167, 15.088], [9.611, 3.241, 12.783], [5.885, 7.576, 18.757], [8.201, 5.135, 7.204], [9.337, 1.757, 5.775], [6.716, 5.608, 6.636], [7.454, 9.088, 14.274], [8.079, 3.522, 7.232], [2.84, 0.066, 7.407], [6.01, 0.874, 8.398], [5.258, 6.569, 10.443], [5.057, 2.26, 6.056], [9.622, 5.495, 6.434], [9.468, 2.673, 11.237], [6.264, 2.574, 10.88], [3.342, 8.028, 7.682], [1.396, 0.926, 5.328], [5.08, 5.308, 6.623], [2.598, 9.52, 11.14], [6.271, 7.622, 11.204], [7.493, 1.018, 7.719], [2.518, 0.581, 11.584], [3.305, 5.71, 12.76], [1.676, 6.366, 6.222], [5.871, 3.96, 10.099], [7.557, 0.136, 14.878], [10.012, 3.329, 9.816], [4.261, 6.503, 5.825], [3.446, 9.488, 9.775], [1.59, 7.195, 13.962], [0.707, 5.04, 6.572], [0.384, 7.367, 11.202], [0.707, 1.94, 7.6], [0.095, 1.466, 11.37], [5.08, 1.998, 7.668], [0.462, 4.78, 17.19], [9.153, 4.741, 21.133], [5.688, 0.07, 18.726], [7.466, 5.176, 16.891], [3.902, 2.154, 22.239], [7.402, 2.155, 22.241], [3.873, 5.259, 16.915], [5.651, 6.104, 22.614], [2.272, 9.032, 17.367], [0.842, 0.25, 16.772], [7.429, 7.77, 16.647], [9.143, 10.289, 18.999], [4.94, 9.432, 13.65], [0.398, 8.878, 20.857], [9.154, 3.299, 22.663], [3.901, 8.877, 20.854], [3.775, 0.833, 14.066], [5.302, 9.566, 15.548], [3.905, 6.155, 20.655], [7.467, 0.138, 16.544], [6.332, 0.745, 13.952], [7.396, 8.876, 20.856], [9.146, 9.99, 21.14], [7.399, 6.157, 20.655], [9.147, 0.855, 22.613], [2.134, 7.557, 18.836], [0.478, 6.379, 18.52], [5.649, 9.994, 21.144], [7.406, 3.627, 20.847], [2.15, 3.297, 22.657], [0.355, 0.924, 18.551], [4.304, 2.879, 17.858], [5.662, 4.076, 16.976], [9.323, 7.432, 18.513], [0.402, 6.158, 20.654], [5.654, 4.743, 21.132], [5.65, 0.858, 22.62], [0.398, 7.4, 22.244], [9.38, 2.237, 18.35], [3.9, 7.401, 22.243], [3.371, 0.299, 16.837], [9.146, 8.545, 22.668], [5.646, 5.045, 18.919], [9.027, 3.866, 17.21], [1.081, 7.522, 16.586], [7.593, 6.464, 18.519], [0.4, 2.154, 22.237], [2.149, 6.102, 22.61], [3.904, 3.626, 20.845], [2.15, 0.855, 22.61], [0.398, 0.906, 20.654], [9.086, 4.948, 19.02], [7.623, 1.035, 18.446], [7.396, 7.401, 22.244], [2.289, 5.041, 19.042], [2.345, 3.862, 17.298], [2.149, 9.989, 21.138], [5.87, 9.03, 17.256], [3.995, 6.482, 18.582], [4.373, 7.583, 14.247], [7.092, 2.745, 17.577], [2.135, 10.228, 19.057], [2.304, 2.578, 15.828], [3.907, 0.906, 20.656], [2.149, 8.544, 22.666], [3.69, 1.201, 18.568], [0.99, 1.243, 14.029], [7.397, 0.907, 20.657], [0.402, 3.627, 20.843], [5.647, 8.548, 22.672], [2.153, 4.741, 21.132], [9.15, 6.104, 22.612], [5.652, 3.301, 22.658], [9.998, 2.148, 14.146], [5.098, 2.048, 13.926], [8.551, 6.264, 14.296], [2.134, 0.858, 15.386], [8.326, 7.808, 15.137], [4.029, 8.129, 17.28], [9.608, 3.11, 15.52], [1.954, 2.38, 9.734], [1.994, 3.366, 12.076], [1.912, 2.287, 18.58], [1.214, 5.972, 11.379], [2.055, 9.396, 15.141]]}, "structure_after_r2SCAN": {"cell_angstrom": [10.5, 10.5, 28.0], "elements": "O O Si O O O O O O Si Si O Si Si Si O O O Si O O O Si O O O Si Si O O Si O O O Si O Si O O Si O O O O O Si O Si O Si Si O O Si Si Si O O O O O Si O O O O Si Si O O O O Hf O O Hf Hf O O Hf O O O Hf O O O O O O O O O Hf O O O Hf Hf O O Hf O Hf O O Hf O Hf O Hf O O O Hf O Hf Hf O O O O O Hf Hf O Hf Hf Hf Hf O O O O O O Hf O O O O Hf O O Ge Ge O Ge Ge O O O O O O O", "tags": "011110111000001011111011111000010110111000100010011000110110111011010101211221211111222112112222112221111222212121111222221121121111112211222222111111111111", "positions_angstrom": [[4.499, 5.243, 8.152], [1.318, 8.839, 10.855], [2.504, 4.948, 11.598], [5.855, 9.016, 11.878], [7.136, 6.996, 12.575], [5.368, 9.921, 7.982], [9.154, 1.562, 14.517], [9.923, 7.752, 12.219], [6.176, 3.381, 15.072], [0.792, 3.009, 8.803], [7.914, 2.068, 6.528], [8.447, 5.785, 8.662], [2.76, 0.124, 5.788], [0.438, 2.083, 6.018], [8.749, 6.647, 9.924], [2.792, 8.955, 5.374], [10.658, 8.864, 15.24], [8.832, 5.702, 11.294], [8.733, 6.689, 12.626], [7.622, 7.798, 10.163], [10.204, 7.288, 9.669], [0.823, 3.657, 5.633], [3.336, 7.187, 13.237], [6.004, 1.305, 9.963], [3.358, 8.589, 12.274], [7.971, 2.505, 11.125], [1.746, 1.961, 11.283], [3.788, 9.513, 8.175], [1.086, 4.467, 8.084], [6.609, 2.054, 5.523], [2.963, 7.455, 6.205], [3.455, 4.773, 10.33], [4.731, 3.863, 5.898], [5.555, 2.697, 12.251], [4.887, 5.19, 9.743], [4.02, 1.155, 5.369], [1.67, 8.398, 15.125], [9.85, 3.535, 12.652], [6.786, 7.908, 18.662], [8.201, 5.135, 7.204], [9.337, 1.757, 5.775], [6.716, 5.608, 6.636], [8.515, 9.474, 14.081], [8.079, 3.522, 7.232], [2.84, 0.066, 7.407], [6.01, 0.874, 8.398], [5.375, 6.585, 10.483], [5.057, 2.26, 6.056], [9.622, 5.495, 6.434], [9.554, 2.758, 11.235], [6.381, 2.639, 10.841], [3.342, 8.028, 7.682], [1.396, 0.926, 5.328], [5.08, 5.308, 6.623], [2.715, 9.56, 11.113], [6.407, 7.639, 11.251], [7.493, 1.018, 7.719], [2.604, 0.611, 11.597], [3.434, 5.656, 12.735], [1.676, 6.366, 6.222], [5.988, 4.01, 10.042], [8.082, 0.376, 14.773], [10.018, 3.332, 9.775], [4.261, 6.503, 5.825], [3.576, 9.554, 9.771], [1.88, 7.298, 13.951], [0.707, 5.04, 6.572], [0.52, 7.465, 11.046], [0.707, 1.94, 7.6], [0.161, 1.537, 11.436], [5.08, 1.998, 7.668], [1.471, 5.016, 17.16], [10.196, 5.039, 21.054], [6.714, 0.299, 18.768], [8.414, 5.422, 16.828], [4.945, 2.452, 22.16], [8.445, 2.453, 22.162], [4.865, 5.404, 16.831], [6.694, 6.401, 22.534], [3.299, 9.225, 17.29], [1.944, 0.493, 16.686], [8.269, 8.052, 16.592], [10.164, 10.562, 18.918], [5.11, 9.47, 13.708], [1.441, 9.176, 20.778], [10.198, 3.597, 22.584], [4.944, 9.175, 20.775], [4.253, 1.025, 14.11], [6.215, 9.275, 15.197], [4.949, 6.453, 20.576], [7.99, 0.314, 16.461], [6.759, 0.821, 13.874], [8.439, 9.174, 20.776], [10.189, 10.288, 21.061], [8.443, 6.455, 20.576], [10.19, 1.153, 22.534], [3.134, 7.828, 18.797], [1.446, 6.649, 18.443], [6.692, 10.291, 21.064], [8.449, 3.925, 20.768], [3.194, 3.594, 22.577], [1.38, 1.182, 18.486], [5.298, 3.055, 17.761], [6.641, 4.269, 16.879], [10.276, 7.678, 18.415], [1.445, 6.455, 20.574], [6.697, 5.041, 21.053], [6.694, 1.156, 22.54], [1.442, 7.698, 22.164], [10.415, 2.4, 18.046], [4.943, 7.699, 22.164], [4.735, 0.226, 16.931], [10.189, 8.843, 22.588], [6.658, 5.312, 18.823], [10.003, 4.15, 17.152], [2.022, 7.765, 16.584], [8.512, 6.766, 18.407], [1.443, 2.452, 22.158], [3.193, 6.399, 22.53], [4.947, 3.923, 20.766], [3.193, 1.152, 22.531], [1.441, 1.204, 20.575], [10.104, 5.219, 18.938], [8.581, 1.212, 18.317], [8.44, 7.699, 22.165], [3.319, 5.291, 18.955], [3.32, 4.057, 17.235], [3.193, 10.286, 21.059], [6.612, 9.277, 17.104], [4.968, 6.666, 18.486], [4.607, 7.528, 14.118], [8.098, 2.981, 17.554], [3.155, 10.469, 18.962], [3.106, 2.802, 15.718], [4.951, 1.204, 20.577], [3.193, 8.842, 22.587], [4.749, 1.377, 18.515], [1.372, 1.501, 13.963], [8.44, 1.205, 20.578], [1.445, 3.924, 20.764], [6.69, 8.846, 22.593], [3.197, 5.038, 21.053], [10.193, 6.401, 22.532], [6.696, 3.599, 22.579], [10.475, 2.604, 14.034], [5.649, 2.204, 13.935], [9.021, 6.584, 14.239], [2.662, 1.188, 15.147], [9.077, 8.142, 15.05], [4.908, 8.113, 17.055], [10.527, 3.766, 15.3], [1.963, 2.376, 9.724], [2.071, 3.419, 12.033], [2.943, 2.507, 18.523], [1.365, 6.09, 11.313], [2.848, 9.584, 14.944]]}, "run_times": ["melt and quench of 2 cells with the learned potential PET-MAD, 64 runs (156 atoms): 2,518 to 5,607 s each on 4 vCPUs (AMD EPYC, Intel Xeon).", "r²SCAN relaxation, 128 runs (156 atoms): 89 to 1,239 s each on 16 vCPUs (AMD EPYC, Intel Xeon).", "HSE06 single point, 3 runs (156 atoms): 444 to 1,556 s each on 16 vCPUs (AMD EPYC, Intel Xeon)."]}